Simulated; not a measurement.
{"material": "ZnO with Ge on 2.08% of the cation sites and compensating vacancies on 2.08% of the cation sites, stress-free", "series": ["ZnO with 1 X on cation sites and 1 cation vacancy, in a cell of 48 formula units, stress-free: the element X changes", "ZnO with n Ge on cation sites and n cation vacancies, in a cell of 48 formula units, stress-free: the number n changes"], "method": "Plane-wave PAW DFT in our DFT code, with static nuclei, in a neutral periodic cell of 48 formula units, Zn46GeO48. Structures were searched with the learned potential PET-MAD, which also proposed the steps, and relaxed on r²SCAN+rVV10's forces at the k-point (¼, ¼, ¼). Values in r²SCAN, PBEsol and LDA are each relaxed again in that functional, on its own lattice, and HSE06's are single points on the r²SCAN+rVV10 structures. Energies, gaps and charges are taken on four k-points that include Γ, after a search for lower electronic states, which also tries spin in the main method, and in the others if the gap is narrow. A gap is between the last filled and the first empty level there, a defect's included. The smooth cutoff is centred at 570 eV, or 510 eV in HSE06. The cell's size and c/a are free, and it keeps its hexagonal or cubic shape. The cations are in one fixed quasi-random arrangement. Coordinations are Hoppe's effective ones, with their weighted bond lengths. PET-MAD tried each compensating vacancy or guest anion on each site in turn, separately in each stress-free phase. The layered structure is the wurtzite's own cell, relaxed with each column's mean buckling held at zero, so it needn't be a minimum. Rock salt and zinc blende have a quasi-random arrangement of their own. Two cells' levels are lined up by the mean electrostatic potential at their O atoms. There is no vibrational, surface or interface energy.", "known_errors": ["The checks against measurements give mean differences, for r²SCAN+rVV10 unless another method is named. Our marks were set beforehand. A value's is in brackets, and changes between compositions or stresses have to be within 50% of their size, with 80% going the right way.", "The lattice constant a, against AlScN and GaScN films: 0.8% off on 13 values (mark 1%); the changes are 31% off; 9 of 9 go the right way. This met our marks.", "The ratio c/a, against AlScN, AlBN, GaScN and ZnMgO films: 0.9% off on 20 values (mark 1.5%); the changes are 33% off; 12 of 12 go the right way. This met our marks.", "The HSE06 gap, against AlScN, AlBN, AlYN and ZnMgO films: 12% off on 13 values (mark 10%); the changes are 39% off; 7 of 8 go the right way. This missed our marks.", "The dopant's share past which rock salt is lower than wurtzite, against where it first appears in films: 33% off on 4 values (mark 25%). This missed our marks. It's 49% against 35 to 40% in AlScN, 37% against 58% in ZnMgO, and 19% against 30% in AlCrN.", "Other dopants weren't checked, nor the effects of vacancies or strain.", "VASP's r²SCAN+rVV10 differs by 1% on 7 energies (of 339 meV per formula unit on average).", "In undoped crystals, on 33 energies (of 350 meV per formula unit on average), the differences from the RPA are 3% for r²SCAN+rVV10, 5% for r²SCAN, 9% for PBEsol, 6% for LDA and 4% for HSE06.", "A doped cell's stress-free phases are searched twice, the second time harder. So a lower form may remain.", "Another quasi-random arrangement of the dopants changed 36 energies between phases by 5% on average, and 27 meV per formula unit at most."], "energy_over_the_wurtzite_phase_meV_per_formula_unit": {"layered hexagonal (held flat)": {"r²SCAN+rVV10": 92.2, "r²SCAN": 103.5, "PBEsol": 105.2, "LDA": 106.1, "HSE06": 115.6, "methods_agree_on_the_sign": "yes"}, "rock salt": {"r²SCAN+rVV10": 112.4, "r²SCAN": 165.9, "PBEsol": 181.6, "LDA": 170.5, "HSE06": 222.0, "methods_agree_on_the_sign": "yes"}, "zinc blende": {"r²SCAN+rVV10": 19.7, "r²SCAN": 20.3, "PBEsol": 16.0, "LDA": 15.4, "HSE06": 25.3, "methods_agree_on_the_sign": "yes"}}, "lowest_of_these": {"r²SCAN+rVV10": "wurtzite", "r²SCAN": "wurtzite", "PBEsol": "wurtzite", "LDA": "wurtzite", "HSE06": "wurtzite"}, "changes": {"from": "ZnO, stress-free", "the layered hexagonal (held flat) phase's energy over the wurtzite phase's, in meV per formula unit": {"r²SCAN+rVV10": -15.4, "r²SCAN": -15.3, "PBEsol": -16.5, "LDA": -18.3, "HSE06": -15.6, "methods_agree_on_the_sign": "yes"}, "the rock salt phase's energy over the wurtzite phase's, in meV per formula unit": {"r²SCAN+rVV10": -39.3, "r²SCAN": -40.0, "PBEsol": -42.6, "LDA": -46.2, "HSE06": -41.4, "methods_agree_on_the_sign": "yes"}, "the zinc blende phase's energy over the wurtzite phase's, in meV per formula unit": {"r²SCAN+rVV10": 2.3, "r²SCAN": 2.3, "PBEsol": 2.0, "LDA": 2.2, "HSE06": 2.4, "methods_agree_on_the_sign": "too close to tell"}, "the wurtzite phase's gap, in eV": {"r²SCAN+rVV10": -0.11, "r²SCAN": -0.12, "PBEsol": -0.11, "LDA": -0.11, "HSE06": -0.18, "methods_agree_on_the_sign": "yes"}, "the wurtzite phase's last filled and first empty levels, in eV": {"HSE06": [0.21, 0.04]}}, "phases": {"wurtzite": {"search": "PET-MAD relaxed 91 starts, of which 91 kept this phase, and r²SCAN+rVV10 refined 10.", "r²SCAN+rVV10": {"a_A": 3.227, "c_A": 5.192, "c_over_a": 1.609, "mean_u": 0.3801, "least_and_most_buckling_of_a_column_A": [0.48, 0.71], "volume_per_cation_site_A3": 23.42, "by_element": {"Zn": {"coordination": 4.0, "bond_A": 1.964, "bader_charge_e": 1.29}, "Ge": {"coordination": 4.0, "bond_A": 1.774, "bader_charge_e": 2.43}, "O": {"coordination": 3.9, "bond_A": 1.957, "bader_charge_e": -1.29}}}, "r²SCAN": {"a_A": 3.238, "c_A": 5.208}, "PBEsol": {"a_A": 3.232, "c_A": 5.209}, "LDA": {"a_A": 3.19, "c_A": 5.149}, "gap_eV": {"r²SCAN+rVV10": 1.1, "r²SCAN": 1.14, "PBEsol": 0.61, "LDA": 0.7, "HSE06": 2.39}, "lowest_sites_found": [{"what": "cation vacancy", "bonded_sites": ["O", "O", "O", "O"], "nearest_dopant_A": 3.2}]}, "layered hexagonal (held flat)": {"r²SCAN+rVV10": {"a_A": 3.413, "c_A": 4.437, "c_over_a": 1.3, "mean_u": 0.5, "least_and_most_buckling_of_a_column_A": [0.0, 0.0], "volume_per_cation_site_A3": 22.38, "by_element": {"Zn": {"coordination": 4.4, "bond_A": 2.02, "bader_charge_e": 1.31}, "Ge": {"coordination": 4.7, "bond_A": 1.839, "bader_charge_e": 2.45}, "O": {"coordination": 4.3, "bond_A": 2.013, "bader_charge_e": -1.31}}}, "r²SCAN": {"a_A": 3.42, "c_A": 4.461}, "PBEsol": {"a_A": 3.412, "c_A": 4.476}, "LDA": {"a_A": 3.372, "c_A": 4.414}, "gap_eV": {"r²SCAN+rVV10": 1.12, "r²SCAN": 1.17, "PBEsol": 0.64, "LDA": 0.74, "HSE06": 2.43}, "last_filled_and_first_empty_levels'_shifts_from_the_wurtzite_phase_eV": {"HSE06": [0.0, 0.03]}}, "rock salt": {"search": "PET-MAD relaxed 91 starts, of which 91 kept this phase, and r²SCAN+rVV10 refined 9.", "r²SCAN+rVV10": {"a_A": 4.251, "volume_per_cation_site_A3": 19.2, "by_element": {"Zn": {"coordination": 5.9, "bond_A": 2.123, "bader_charge_e": 1.34}, "Ge": {"coordination": 5.9, "bond_A": 1.914, "bader_charge_e": 2.48}, "O": {"coordination": 5.8, "bond_A": 2.116, "bader_charge_e": -1.33}}}, "r²SCAN": {"a_A": 4.264}, "PBEsol": {"a_A": 4.262}, "LDA": {"a_A": 4.21}, "gap_eV": {"r²SCAN+rVV10": 1.55, "r²SCAN": 1.54, "PBEsol": 0.86, "LDA": 1.09, "HSE06": 2.77}, "last_filled_and_first_empty_levels'_shifts_from_the_wurtzite_phase_eV": {"HSE06": [-0.12, 0.26]}, "lowest_sites_found": [{"what": "cation vacancy", "bonded_sites": ["O", "O", "O", "O", "O", "O"], "nearest_dopant_A": 4.3}]}, "zinc blende": {"search": "PET-MAD relaxed 91 starts, of which 91 kept this phase, and r²SCAN+rVV10 refined 5.", "r²SCAN+rVV10": {"a_A": 4.539, "volume_per_cation_site_A3": 23.38, "by_element": {"Zn": {"coordination": 4.0, "bond_A": 1.963, "bader_charge_e": 1.28}, "Ge": {"coordination": 4.0, "bond_A": 1.774, "bader_charge_e": 2.42}, "O": {"coordination": 3.9, "bond_A": 1.956, "bader_charge_e": -1.28}}}, "r²SCAN": {"a_A": 4.554}, "PBEsol": {"a_A": 4.549}, "LDA": {"a_A": 4.491}, "gap_eV": {"r²SCAN+rVV10": 0.96, "r²SCAN": 0.99, "PBEsol": 0.48, "LDA": 0.57, "HSE06": 2.22}, "last_filled_and_first_empty_levels'_shifts_from_the_wurtzite_phase_eV": {"HSE06": [0.06, -0.11]}, "lowest_sites_found": [{"what": "cation vacancy", "bonded_sites": ["O", "O", "O", "O"], "nearest_dopant_A": 3.2}]}}, "r²SCAN+rVV10_structure_of_the_wurtzite_phase": {"cell_A": [[9.682, 0.0, 0.0], [0.0, 11.18, 0.0], [0.0, 0.0, 10.383]], "fractional_positions": {"Zn": "0.9988 0.0004 0.9987; 0.1669 0.2496 0.0021; 0.9984 0.1673 0.2492; 0.1671 0.4182 0.2504; 0.9845 0.0053 0.5024; 0.1633 0.2510 0.5029; 0.9985 0.1681 0.7514; 0.1674 0.4161 0.7525; 0.0002 0.5002 0.0011; 0.1663 0.7506 0.0027; 0.9971 0.6675 0.2513; 0.1631 0.9180 0.2486; 0.0017 0.4981 0.5006; 0.1650 0.7481 0.5002; 0.0007 0.6659 0.7502; 0.1617 0.9149 0.7517; 0.3341 0.9990 0.0030; 0.5018 0.2500 0.9999; 0.3348 0.1667 0.2455; 0.5006 0.4155 0.2513; 0.5101 0.2487 0.5015; 0.3354 0.1698 0.7526; 0.5007 0.4174 0.7506; 0.3339 0.5002 0.0016; 0.5004 0.7505 0.0019; 0.3342 0.6676 0.2512; 0.5051 0.9193 0.2495; 0.3335 0.5014 0.5021; 0.5016 0.7493 0.5010; 0.3329 0.6664 0.7529; 0.5087 0.9142 0.7482; 0.6678 0.0006 0.9901; 0.8327 0.2512 0.9985; 0.6688 0.1633 0.2516; 0.8334 0.4155 0.2509; 0.8297 0.2478 0.4983; 0.6688 0.1654 0.7444; 0.8335 0.4180 0.7492; 0.6668 0.5000 0.0007; 0.8335 0.7499 0.9976; 0.6679 0.6665 0.2495; 0.8303 0.9172 0.2494; 0.6664 0.4982 0.4984; 0.8326 0.7500 0.5001; 0.6670 0.6665 0.7497; 0.8310 0.9171 0.7440", "Ge": "0.3343 0.9978 0.4991", "O": "0.0011 0.0015 0.1881; 0.1685 0.2501 0.1929; 0.0023 0.1683 0.4393; 0.1700 0.4139 0.4406; 0.0023 0.0020 0.6903; 0.1687 0.2486 0.6909; 0.0012 0.1676 0.9405; 0.1675 0.4159 0.9420; 0.0005 0.5002 0.1908; 0.1662 0.7518 0.1935; 0.0033 0.6637 0.4407; 0.1786 0.9265 0.4477; 0.0025 0.4994 0.6906; 0.1679 0.7512 0.6893; 0.0022 0.6665 0.9399; 0.1683 0.9173 0.9389; 0.3326 0.9995 0.1931; 0.4990 0.2494 0.1898; 0.3330 0.1499 0.4461; 0.4965 0.4157 0.4412; 0.3328 0.9997 0.6719; 0.4985 0.2508 0.6898; 0.3334 0.1648 0.9399; 0.4996 0.4169 0.9404; 0.3342 0.5010 0.1914; 0.5005 0.7517 0.1924; 0.3324 0.6676 0.4412; 0.4724 0.9158 0.4395; 0.3329 0.5004 0.6919; 0.4982 0.7489 0.6898; 0.3327 0.6672 0.9425; 0.4962 0.9157 0.9386; 0.6664 0.9995 0.1822; 0.8345 0.2506 0.1874; 0.6674 0.1762 0.4332; 0.8352 0.4182 0.4403; 0.6668 0.0008 0.7056; 0.8355 0.2524 0.6890; 0.6669 0.1696 0.9382; 0.8338 0.4185 0.9392; 0.6664 0.4994 0.1907; 0.8327 0.7485 0.1864; 0.6649 0.6662 0.4398; 0.8564 0.9033 0.4291; 0.6663 0.5001 0.6888; 0.8345 0.7478 0.6904; 0.6653 0.6665 0.9395; 0.8362 0.9153 0.9378"}}, "run_times": ["one phase's search with PET-MAD, and its r²SCAN+rVV10 relaxations in our DFT code, 6 runs (95 atoms): 201 to 634 s each on 8 vCPUs (AMD EPYC, AMD EPYC 9755).", "one route's r²SCAN+rVV10 relaxations and elastic bands in our DFT code, with starts and steps from PET-MAD (95 atoms): 712 s on 8 vCPUs (AMD EPYC 9755).", "r²SCAN+rVV10 single points in our DFT code, with a search for lower electronic states and Bader charges (95 atoms): 619 s on 8 vCPUs (AMD EPYC 9755).", "the phases, bands and saddle relaxed again in r²SCAN, in our DFT code, with steps from PET-MAD (95 atoms): 353 s on 8 vCPUs (AMD EPYC 9755).", "r²SCAN single points in our DFT code, with a search for lower electronic states (95 atoms): 139 s on 8 vCPUs (AMD EPYC 9755).", "the phases, bands and saddle relaxed again in PBEsol, in our DFT code, with steps from PET-MAD (95 atoms): 294 s on 8 vCPUs (AMD EPYC 9755).", "PBEsol single points in our DFT code, with a search for lower electronic states (95 atoms): 712 s on 8 vCPUs (AMD EPYC 9755).", "the phases, bands and saddle relaxed again in LDA, in our DFT code, with steps from PET-MAD (95 atoms): 381 s on 8 vCPUs (AMD EPYC 9755).", "LDA single points in our DFT code, with a search for lower electronic states (95 atoms): 246 s on 8 vCPUs (AMD EPYC 9755).", "HSE06 single points in our DFT code, with a search for lower electronic states (95 atoms): 41 s on one H100."]}